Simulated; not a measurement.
{"formula": "Ba4Mn2O7", "space_group": "Cmce", "property": "relaxed structure and formation energy", "method": {"name": "r²SCAN+U (U = 1.7 eV on Mn)", "program": "dft", "known_error": "On oxides and halides with a U in our tests, it missed measured formation enthalpies by 0.03 eV per atom and volumes by 1% on average. Its competing phases and elements may have used one too. Put on one zero, their energies agreed within 0.13 meV per atom in nine of ten, but about one magnetic run in fifty ended in another state."}, "notes": ["A learned potential took the relaxation's first steps, and DFT finished it. No distortion of lower symmetry was looked for, except any that an order of spins or orbitals brings, so the crystal may be unstable against one.", "The hull is built from a list of measured and predicted phases of these elements, in the same method. Most of those were relaxed by a learned potential and then loosely by DFT, which in a few left the potential's cell as it was.", "The energies of the metals with a U, and of O₂, F₂ and Cl₂, each have a shift that is fitted to measured formation enthalpies.", "A label such as O1 counts that element's sites, in the structure's order.", "The formation energy is relative to bcc Ba, Mn's fitted energy and O₂'s fitted energy.", "Our list of phases has no other structure of this formula, so none was compared.", "In our tests on oxides, the gap in r²SCAN with a U missed measured ones by 0.5 eV on average, and was about as often too wide as too narrow.", "r²SCAN+U can choose the wrong magnetic order, or give one to a crystal that really has none."], "caution": "Some of these results are doubtful; see the notes after them.", "structure": {"cell": {"a": 13.134, "b": 5.714, "c": 11.303}, "sites": [["Ba", "16g", 0.1457, 0.2384, 0.1271], ["Mn", "8f", 0, 0.2398, 0.8714], ["O", "4a", 0, 0, 0], ["O", "8f", 0, 0.0011, 0.2672], ["O", "16g", 0.148, 0.2354, 0.384]], "relaxed_in": "r²SCAN+U (U = 1.7 eV on Mn)", "before_relaxation": {"source": "a guess, made by putting other elements into another crystal's structure, and relaxing or resizing it with learned potentials", "space_group": "Cmce", "cell": {"a": 13.08, "b": 5.713, "c": 11.292}, "sites": [["Ba", "16g", 0.1452, 0.2439, 0.1266], ["Mn", "8f", 0, 0.2344, 0.8701], ["O", "4a", 0, 0, 0], ["O", "8f", 0, 0.0079, 0.265], ["O", "16g", 0.1475, 0.2394, 0.3831]]}}, "values": {"formation_energy_eV_per_atom": -2.684, "energy_above_hull_meV_per_atom": 0, "band_gap_eV": 2.27, "gap_is_direct": false, "least_direct_gap_eV": 2.28, "density_g_per_cm3": 6.04, "volume_Å3_per_atom": 16.31, "magnetic_order": "antiferromagnetic", "kind_of_order_is_decided_in_this_method": true, "net_moment_μB_per_formula_unit": 0.0, "dimensions_of_bonding": 3, "is_polar": false, "nearest_neighbours_Å": {"Mn–O": 1.89, "Ba–O": 2.71}, "neighbours": {"Ba": "8 O at 2.71 to 2.90 Å", "Mn": "5 O at 1.89 to 2.09 Å [MnO₅ square pyramid]", "O1": "2 Mn at 2.00 Å (180° apart) and 4 Ba at 2.75 Å", "O2": "2 Mn at 1.89 and 2.09 Å (170° apart) and 4 Ba (2 at 2.71 and 2 at 2.83 Å)", "O3": "1 Mn at 1.95 Å and 5 Ba at 2.71 to 2.90 Å"}, "shortest_distances_of_other_pairs_Å": {"Ba–Mn": 3.34, "Ba–Ba": 3.83, "Mn–Mn": 3.96}, "lowest_mixture_of_other_formulas": [{"formula": "Ba2Mn2O5", "space_group": "Ama2", "share_of_atoms": 0.692, "formation_energy_eV_per_atom": -2.559, "structure_is_from": "our own calculations"}, {"formula": "BaO", "space_group": "Fm-3m", "share_of_atoms": 0.308, "formation_energy_eV_per_atom": -2.833, "structure_is_from": "the Materials Project"}], "energy_above_that_mixture_meV_per_atom": -40}, "notes_on_the_results": {"notes": ["Through its 8 O, Ba shares faces with 4 Ba and 2 Mn, edges with 5 Ba and 2 Mn, and corners with 7 Ba and 1 Mn. Through its 5 O, Mn shares faces with 4 Ba, edges with 4 Ba, and corners with 2 Ba and 3 Mn (Mn–O–Mn 170 to 180°).", "The relaxed crystal is itself among the listed phases, one built by analogy with a form of Ca₄Mn₂O₇.", "Occupations of the d shells' natural orbitals, out of 1 for each spin, with U = 1.7 eV on Mn: Mn, majority 1.00 × 2, 0.99, 0.94, 0.51 and minority 0.26, 0.13, 0.11, 0.10, 0.09.", "The electrons with a U may settle in several states, and this is the lowest that a search found in this cell.", "The band gap is indirect, from a point near k = (0.5, 0, 0.5) to a point near k = (1, 0, 0.32). At their nearest, the two edges' k-points lie 0.26 Å⁻¹ apart. The least direct gap lies at a point near k = (1, 0, 0.33). Here k is in the reciprocal axes of the conventional cell."]}, "run_times": {"relaxation_and_ground_state": ["The learned potential PET-OMat, first guess at the structure, which DFT may not use (26 atoms): 12 s on 4 vCPUs (AMD EPYC).", "r²SCAN+U single point, 8 runs (26 atoms, spin-polarised): from 21 s (16 k-points, light settings) to 49 s (24 k-points, light settings) on 4 vCPUs (AMD EPYC), summing to 4.6 min.", "r²SCAN+U single point, 11 runs (spin-polarised): from 11 s (26 atoms, 24 k-points, light settings) to 40 s (26 atoms, 120 k-points) on 16 vCPUs (AMD EPYC), summing to 4.5 min.", "r²SCAN+U search for the lowest filling of the orbitals, 2 runs (26 atoms, 12 k-points, spin-polarised, light settings): 25 to 55 s each on 4 vCPUs (AMD EPYC).", "r²SCAN+U relaxation, 2 runs (26 atoms, 24 k-points, spin-polarised): 20 s (6 steps) and 30 s (5 steps) on 16 vCPUs (AMD EPYC).", "r²SCAN+U single point with band energies, 2 runs (26 atoms, 120 k-points, spin-polarised): 72 s (bands at 51 k-points) and 1.7 min (bands at 22 k-points) on 16 vCPUs (AMD EPYC).", "Together these used 2.6 vCPU-hours."]}}